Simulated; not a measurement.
{"defect": "a dangling bond on N, backed by two Si", "passivant": "O in place of the N", "place": "0.6 Å into the amorphous Si₃N₄ from interface 2, Si(001) under Si₃N₄", "stack": "Si₃N₄ on Si(001)", "series": ["one dangling bond's passivants (at H136, a dangling bond on N, backed by two Si) in a stack of Si₃N₄ on Si(001), by the passivant", "O in place of the N on the dangling bonds in a stack of Si₃N₄ on Si(001)"], "model": "The clean cell has 253 atoms and is 11.5 × 11.5 Å in the plane. It repeats 19 Å of Si and 10 Å of amorphous Si₃N₄, with no vacuum. In the plane the Si has r²SCAN's lattice constant (a = 5.444 Å). The film is one small network of about 2.9 g/cm³, which stands in for the glass. 12% of its atoms are H, which its band edges and permittivity leave out. The channel's atoms with one, two and three bonds to N number 1, 6 and 2 at interface 1, and 2, 5 and 3 at interface 2. The cell has one twofold N atom and one fourfold N atom. The cell is one of 48 networks that were annealed by switching bonds under a model of springs, with 18 H atoms on chosen sorts of site. The learned potential PET-MAD relaxed the lowest, and r²SCAN chose among eight for a low energy, a clean gap, a small field in the channel and a usual density. The cell was aged until 47 anneals and pushes with PET-MAD proposed nothing that r²SCAN put 0.01 eV lower. r²SCAN then relaxed its atoms and its period. A real interface has many local structures, and this is only one.", "method": "Plane-wave PAW DFT in our DFT code, with waves that fade out about a cutoff of 510 eV and end at 561, the one k-point (¼, ¼, ¼) and 0.01 eV of Gaussian smearing. The meta-GGA r²SCAN and the screened hybrid HSE06 each relaxed all the atoms, at a fixed lattice. The learned potential PET-MAD, which knows no charge, relaxed 11 starts of the bare defect and 15 with the passivant, and proposed their forms. Rough neutral single points, and then the relaxed states' orbitals, suggested which charges could be stable with the Fermi level between about -1.4 and 2.7 eV on HSE06's scale below. No charge past ±4 was tried, nor past ±2 in a cell that differs from the clean one only by an O atom or an added H. r²SCAN relaxed the likeliest forms, and any that were built by rule, with the charge +1, 0 or −1 when bare and +1 or 0 with the passivant. HSE06 relaxed the lowest of them, and further starts. Each charge's lowest state was then solved again with a free spin and a search for lower electronic states. A charge counts only if it stays at the defect, and its periodic images are removed by this study's own solution of Komsa and Pasquarello's model for layered dielectrics. The single points are only of the charges that HSE06 holds. So small a cell can't show a shallow level. A layer's band edges are calculated apart, in the same functional on a k-mesh, and lined up by the potential at its inner atoms. They are the bulk material's, and lack a thin layer's confinement, though a monolayer's are those of the lone sheet. A crystal's have r²SCAN's shift from spin–orbit coupling, which nothing else has, and a glass's lie in the tails of its bands. No energy has vibrations or temperature.", "known_errors": "Against 10 measured activation energies of H₂'s reaction with dangling bonds and of the H's loss, with zero-point terms, HSE06 was 0.35 eV off on average (16% of their size). That missed our marks, but beat predicting no change between like cases. The others' mean misses were: HISS 0.36 eV (17%), r²SCAN 0.39 eV (18%). At the Si and Ge of a channel, its barriers counted from H₂ in the gas were on average 0.33 eV too low (21%), and its energies to free an H atom 0.48 eV too high (18%). Some of the measured barriers count from H₂ dissolved in the oxide, which could move that first error by 0.1 eV (6%) either way. Those are all in Si, SiGe, SiC or SiO₂, and no other material's, passivant's or step's energy was checked. r²SCAN's anharmonic X–H stretches were on average 2.6% from 12 measured ones, some of them on free surfaces. That failed our check, as it did no better between like cases than predicting no change. Against 10 measured levels of dangling bonds at Si and SiC under SiO₂, HSE06 was 0.58 eV off on average (28% of the gap). That failed our check, as it did no better between like cases than predicting no change. On Si its +1/0 levels were on average 0.31 eV too low (28%), and its 0/−1 levels 0.13 eV too high (12%). On SiC those of a C adatom over a second-layer C, which may not be the measured centre, were 2.01 eV too high (62%). Against 46 measured levels of main-group defects in bulk crystals, placed in the middle of such stacks' channels, HSE06 gave a value for 43, and was 0.13 eV off on average (7% of the gap). That missed our marks, but beat predicting no change between like cases. Against 24 measured levels of transition metals placed likewise, HSE06 was 0.18 eV off on average (13% of the gap). That passed our check. Against 9 measured levels in insulators, which are less surely assigned, HSE06 gave a value for 7, and was 0.54 eV off on average (8% of the insulator's calculated gap), mostly too low. That missed our marks, but beat predicting no change between like cases. Against 36 measured valence offsets at insulators, HSE06 was 0.73 eV off on average (36% of their size), mostly too low. That missed our marks, but beat predicting no change between like cases. HSE06's isotropic hyperfine couplings were a median of 22% from 9 measured ones. That missed our marks, but beat predicting no change between like cases. This stack's HSE06 barrier for holes from Si into amorphous Si₃N₄, as a mean over its interfaces, is 0.43 eV (23%) under the median of 5 laboratories' measurements. This stack's HSE06 barrier for electrons from the valence edge of Si into amorphous Si₃N₄, as a mean over its interfaces, is 0.20 eV (6%) under one laboratory's measurement. At the nitride's K centre (a dangling bond on Si with three N behind it), HSE06 had the neutral's spin on that Si, as measured, at 6 of 6 sites, and the measured negative U at 2 of 6 sites (with no value at 1). The mean of its two levels was 1.22 eV too low (27% of the gap). This is no independent check. A 4×4 k-mesh moved r²SCAN's formation energies of seven defects by up to 0.03 eV (about 1%) in a stack on Si that is 12 Å wide, and a Si vacancy's by 0.18 eV (about 5%) in one of 11 Å. The search for forms had one round unless the method says two, and it can miss a lower one, above all in a glass. After one round, a harder search put some charge over 0.1 eV lower in r²SCAN in 18 of 70 random defects, by 0.55 eV on average (19% of those formation energies) and up to 1.3. After two, a third round did so in 8 of 50 others, by 0.47 eV on average (23% of those formation energies) and up to 1.0. A state with fewer than two unpaired electrons had our DFT code's light search for lower electronic states, and its standard one lowered none of 180 such states. In 139 defects, VASP's r²SCAN levels on the same structures differed by 0.02 eV on average (0.8% of the first layer's HSE06 gap). In 73 cases drawn at random, a wider search from another seed found a passivated form over 0.1 eV lower in r²SCAN for 21, by up to 3.44 eV (74% of its binding energy). In 69 cases, VASP's r²SCAN binding energy on the same structures differed by 0.03 eV on average (0.5%).", "notes": ["Bare: The defect may have further levels in its own layer's wider gap, since a charge whose orbital lies in the bands of Si can't be kept on it here.", "Bare: A level within about 1 eV of an edge of amorphous Si₃N₄ may be that of a carrier which the glass traps by itself, beside the defect.", "Bare: At a level outside the gap of Si, one of the two charges would in time give its carrier to those bands. It stays at the defect here, since this thin cell's gap is wider or its own atoms hold it.", "With the passivant: None of the other charges that were tried gave HSE06 a deep level in that range. This cell can't show a shallow level.", "With the passivant: The defect may have further levels in its own layer's wider gap, since a charge whose orbital lies in the bands of Si can't be kept on it here."], "conventions": "Edges, levels and orbitals count from each functional's own valence edge of Si, where that layer comes nearest to the bare defect. A built-in field makes that edge vary with depth, which moves any energy that changes the charge. A binding energy is what it takes to remove the passivant, and a reaction energy is negative where passivation gives energy off. An energy at an edge or at mid-gap has the Fermi level there in Si, and each defect in its lowest held charge. Atoms keep their numbers in the clean stack, added ones follow those, and z runs across the layers. Each near atom is at its periodic image nearest the defect, so a bond may cross the cell's edge. An IAO charge is an atom's charge in our DFT code's intrinsic atomic orbitals.", "band_edges_eV": {"HSE06": {"Si": {"valence": 0.0, "conduction": 1.13}, "amorphous Si₃N₄": {"valence": -1.45, "conduction": 3.0}}, "HISS": {"Si": {"valence": 0.0, "conduction": 1.41}, "amorphous Si₃N₄": {"valence": -1.73, "conduction": 3.54}}, "TASK": {"Si": {"valence": 0.0, "conduction": 1.0}, "amorphous Si₃N₄": {"valence": -1.36, "conduction": 3.15}}, "r²SCAN": {"Si": {"valence": 0.0, "conduction": 0.76}, "amorphous Si₃N₄": {"valence": -1.1, "conduction": 2.45}}, "G₀W₀ from HSE06, in the bulk crystal, on HSE06's scale, with no like correction to the defect's levels": {"known_error": "G₀W₀'s edges aren't shown to be better than the hybrids'. It has no vertex terms or vibrations, its gap of Si is 1.41 eV, or 26% over the 1.12 measured at room temperature, and a start from r²SCAN made seven crystals' gaps 6 to 15% narrower.", "Si": {"valence": -0.55, "conduction": 0.86}}}, "reaction_energy_at_mid-gap_eV": {"exchanging atoms with O₂ molecules and N₂ molecules": {"HSE06": -3.9, "HISS": -4.13, "r²SCAN": -3.79}}, "effect on the gap of Si": {"bare, it has the charge −1 across the gap, as a fixed charge or an ionised acceptor; with the passivant, it is neutral across the gap": ["HSE06", "HISS", "r²SCAN"]}, "lowest_held_charges_as_the_Fermi_level_rises_through_that_gap": {"bare": {"HSE06": ["−1"], "HISS": ["−1"], "TASK": ["−1"], "r²SCAN": ["−1"]}, "passivated": {"HSE06": ["0"], "HISS": ["0"], "r²SCAN": ["0"]}}, "charge_transition_levels_eV": {"bare": {"+1/−1": {"HSE06": -0.3, "HISS": -0.18, "TASK": -0.88, "r²SCAN": -0.64}}, "passivated": "No deep level was found."}, "agreement_of_the_functionals": {"all_give_the_reaction_with_the_elements_one_sign": true, "all_give_one_effect_on_the_gap": true}, "bare_at_mid-gap_in_HSE06": [{"charge": "−1", "net_spin_moment_mu_B": 0, "atoms": [{"atom": "N135", "bonds_angstrom": {"Si189": 1.623, "Si195": 1.644}, "bond_angles_degrees": [117.8], "iao_charge": -1.18, "iao_charge_in_the_clean_stack": -1.05}], "largest_move_of_a_host_atom_angstrom": {"within 5 Å": 0.17, "beyond": 0.05}, "included_correction_for_periodic_images_eV": 0.09}], "passivated_in_HSE06": [{"charge": "0", "net_spin_moment_mu_B": 0, "atoms": [{"atom": "O254", "bonds_angstrom": {"Si189": 1.612, "Si195": 1.637}, "bond_angles_degrees": [127.1], "iao_charge": -0.89}], "new_bonds_angstrom": {"Si189–O254": 1.61, "Si195–O254": 1.64}, "largest_move_of_a_host_atom_angstrom": {"within 5 Å": 0.1, "beyond": 0.04}, "included_correction_for_periodic_images_eV": 0.0, "near_atoms_angstrom": {"O254": [0.0, 0.0, 0.0], "Si189": [-1.0, 0.48, -1.17], "Si195": [0.82, -1.41, 0.08], "N214": [1.09, 2.36, 0.46], "N202": [1.37, -1.63, -1.58], "N125": [-0.32, -2.56, 0.6], "N199": [-0.77, 2.22, -1.31], "N241": [-2.57, -0.09, -1.01], "N236": [-0.73, -0.3, -2.71], "Si157": [-0.61, 2.71, 0.61], "Si194": [1.07, 2.61, -1.23], "Si3": [-1.98, 1.63, 2.12], "Si6": [-1.56, -2.37, 1.78], "Si14": [-1.31, -0.38, 3.1], "Si179": [0.63, -1.25, -3.12], "Si7": [2.71, -1.59, 1.55], "Si176": [-2.27, -0.97, -2.57]}}], "charges_tried_and_not_held_with_the_passivant": {"HSE06": {"+1": "a hole lay in the stack's own filled states, wholly or in part"}, "r²SCAN": {"+1": "a hole lay in the stack's own filled states, wholly or in part"}}, "run_times": ["r²SCAN relaxation in our DFT code, 11 runs (252 to 253 atoms): 48 to 609 s each on 16 vCPUs (AMD EPYC, Intel Xeon).", "search of the defect's forms with the learned potential PET-MAD, 2 runs (252 atoms): 207 to 275 s each on 16 vCPUs (Intel Xeon).", "r²SCAN single point with a search for lower states in our DFT code, 4 runs (252 to 253 atoms): 81 to 283 s each on 16 vCPUs (AMD EPYC, Intel Xeon).", "r²SCAN rough single points on the proposed forms in our DFT code, 4 runs (252 atoms): 19 to 284 s each on 16 vCPUs (AMD EPYC, Intel Xeon).", "HSE06 relaxation in our DFT code, 7 runs (252 to 253 atoms): 280 to 2,139 s each on 16 vCPUs (AMD EPYC, Intel Xeon, Intel Xeon 6975P-C).", "HSE06 single point with a search for lower states in our DFT code, 4 runs (252 to 253 atoms): 389 to 2,708 s each on 32 vCPUs (AMD EPYC, Intel Xeon).", "HISS single point with a search for lower states in our DFT code, 4 runs (252 to 253 atoms): 376 to 1,361 s each on 32 vCPUs (AMD EPYC, AMD EPYC 9755, Intel Xeon).", "TASK single point with a search for lower states in our DFT code, 3 runs (252 to 253 atoms): 80 to 297 s each on 16 vCPUs (AMD EPYC, AMD EPYC 9755)."]}